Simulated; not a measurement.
{"formula": "Co2TiGa", "space_group": "Fm-3m", "property": "relaxed structure and ground state", "method": {"name": "rVV10", "program": "VASP 6.6.1", "in_general": "The crystal is relaxed with density functional theory in VASP, a plane-wave PAW code, using rVV10, a nonlocal van der Waals functional, with spin. DFT starts from a learned potential's guess (PET-MAD or PET-OMat) where that lies near the starting structure, and from the starting structure too where the guess goes far. A few collinear magnetic orders are tried wherever a moment survives, and the relaxation keeps the starting symmetry unless such an order lowers it. All this is at 0 K, for perfectly ordered crystals, without zero-point energy, spin–orbit coupling or a Hubbard U. VASP gives the energies, forces and stresses, and our own optimiser moves the atoms and the cell, with the stress corrected for the finite cutoff.", "caveats": ["This functional's exchange is a GGA's, which makes a magnetic insulator's gap far too narrow, or closes it. In our test rev-vdW-DF2 gave NiCl₂ 1.0 eV, where HSE06 gave 4.2."]}, "notes": ["This functional's exchange is a GGA's, which makes a magnetic insulator's gap far too narrow, or closes it. In our test rev-vdW-DF2 gave NiCl₂ 1.0 eV, where HSE06 gave 4.2."], "values": {"volume_Å3_per_atom": 12.56, "density_g_per_cm3": 7.78, "formation_energy_eV_per_atom": -0.494, "band_gap_eV": 0.0, "magnetic_order": "ferromagnetic", "net_spin_moment_μB_per_formula_unit": 1.0, "largest_atomic_spin_moment_μB": 0.62}, "structure": {"cell": {"a": 5.858}, "sites": [["Co", "8c", 0.25, 0.25, 0.25], ["Ti", "4a", 0, 0, 0], ["Ga", "4b", 0.5, 0.5, 0.5]], "relaxed_in": "rVV10", "starting_structure": "a measured one from the Crystallography Open Database", "before_relaxation": {"space_group": "Fm-3m", "cell": {"a": 5.848}, "sites": [["Co", "8c", 0.25, 0.25, 0.25], ["Ti", "4a", 0, 0, 0], ["Ga", "4b", 0.5, 0.5, 0.5]]}}, "measured": ["Measured at an unlisted temperature: a = 5.848 Å (Ooiwa, Journal of the Physical Society of Japan 54, 1581, 1985; COD 1525031). The relaxed volume is 0.5% larger."], "notes_on_the_results": {"notes": ["Relaxed Co₂TiGa: space group Fm-3m, 4 atoms in the primitive cell, 12.56 Å³ per atom, 7.78 g/cm³", "Neighbours: Co has 4 Ga at 2.54 Å, 4 Ti at 2.54 Å and 6 Co at 2.93 Å. Ti has 8 Co at 2.54 Å and 6 Ga at 2.93 Å. Ga has 8 Co at 2.54 Å and 6 Ti at 2.93 Å.", "Formation energy: −0.494 eV per atom, from ferromagnetic hcp Co (space group P6_3/mmc), hcp Ti (space group P6_3/mmc) and α-Ga (space group Cmce).", "Magnetism: ferromagnetic, with a net moment of 1.00 μB per formula unit (μ₀M = 0.233 T). The moments within atomic spheres, whose radii are about 0.4 of each atom's shortest bond and so grow with it, are Co 0.62, Ti −0.12 μB.", "This is the lowest state found from eight collinear starts. On the structure relaxed from parallel spins, rougher runs with fewer k-points give the states these energies in meV per Co, by the share of Co–Co pairs that are opposed: parallel, 0; 1/3 at 2.93 Å, +13.4; 1/6 at 2.93 Å, +14.6; 2/3 at 2.93 Å (0.4 μB on Co), +37. With each relaxed and with the full k-points, the best other state lies 7.3 meV per Co higher. The list leaves out the state without moments, which lies at +45.", "Band gap (rVV10): none, so it is a metal. The density of states at the Fermi level, averaged over about 0.1 eV, is 0.38 per eV per atom. Its spin polarisation is 95%, in favour of the majority spin. It is on the verge of being a half-metal, and isn't counted as one: the minority spin has a gap of 0.18 eV, with the Fermi level within 0.05 eV of its lower edge."]}, "run_times": {"this_calculation": ["VASP, rVV10 single point, 9 runs: from 30 s (4 atoms, 8×8×8 k-mesh, spin-polarised, light settings) to 6.1 min (8 atoms, 1,372 k-points, spin-polarised) on 16 vCPUs, summing to 18 min.", "VASP, rVV10 single point (16 atoms, 128 k-points, spin-polarised, light settings): 3.4 min on 32 vCPUs (AMD EPYC).", "The learned potential PET-OMat, finite-difference Hessian to precondition DFT's relaxation, 8 runs: from 10 s (4 atoms) to 13 s (16 atoms) on 4 vCPUs (AMD EPYC), summing to 87 s.", "VASP, rVV10 relaxation, 6 runs (3 steps): from 86 s (4 atoms, 7×7×7 k-mesh) to 16 min (8 atoms, 1,372 k-points, spin-polarised) on 16 vCPUs (AMD EPYC), summing to 32 min.", "VASP, rVV10 relaxation, 3 runs (16 atoms): from 13 min (128 k-points, 6 steps) to 44 min (100 k-points, spin-polarised, 14 steps) on 32 vCPUs (AMD EPYC), summing to 86 min.", "VASP, rVV10 single point with band energies (4 atoms, 14×14×14 k-mesh, bands at 109 k-points, spin-polarised): 2.0 min on 16 vCPUs (AMD EPYC).", "Together these used 62 vCPU-hours."]}}